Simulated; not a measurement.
{"formula": "Sc2GeSe4", "space_group": "Fd-3m", "property": "effective masses", "method": {"name": "r²SCAN+rVV10 without spin–orbit coupling or phonons, as the bare bands' conductivity masses, averaged over each edge's carriers at 300 K", "program": "The DFT code and BoltzTraP2 26.3.1", "known_error": "In our tests against HSE06 with spin–orbit coupling, r²SCAN's mean masses were 8% off for the electrons of 12 semiconductors and 13% off for the holes of nine, which were mostly too light."}, "notes": ["The distance to the next band is the least at one k-point, among the states within 0.1 eV of the edge.", "Spin–orbit coupling splits a degenerate valence top, and in our tests on nine cubic crystals made the holes' density-of-states mass 1.8 times lighter."], "caution": "The crystal's structure or ground state is in some doubt; see the notes after the results.", "values": {"electron_mass_mₑ": 0.66, "electron_density_of_states_mass_mₑ": 1.2, "effective_density_of_conduction_states_at_300_K_per_cm3": 3.3e+19, "conduction_bottom_at": "Γ", "distance_to_the_next_conduction_band_eV": 0.0, "hole_mass_mₑ": 0.5, "hole_density_of_states_mass_mₑ": 3.3, "effective_density_of_valence_states_at_300_K_per_cm3": 1.5e+20, "valence_top_at": "W", "distance_to_the_next_valence_band_eV": 0.0}, "structure": {"origin_choice": 2, "cell": {"a": 11.253}, "sites": [["Sc", "16c", 0, 0, 0], ["Ge", "8b", 0.375, 0.375, 0.375], ["Se", "32e", 0.2402, 0.2402, 0.2402]], "relaxed_in": "r²SCAN+rVV10", "starting_structure": "a calculated one from the Open Quantum Materials Database"}, "ground_state": {"method": "r²SCAN+rVV10", "program": "dft", "energy_above_hull_meV_per_atom": 88, "magnetic_order": "none"}, "notes_on_the_results": {"notes": ["Two bands meet at the conduction bottom.", "Two bands meet at the valence top.", "The remaining notes are on the crystal's structure and ground state.", "Another structure of this formula, one built by analogy in space group Pnma, lies 16 meV per atom below the crystal.", "At its size, the gap in r²SCAN+rVV10 is typically 20 to 40% too narrow, by our tests, and can be under half the real one."]}, "run_times": {"this_property": ["r²SCAN+rVV10 single point with band energies (14 atoms, 4×4×4 k-mesh, bands at 16 k-points): 9 s on 4 vCPUs (AMD EPYC).", "r²SCAN+rVV10 single point with band energies, 5 runs (14 atoms, 4×4×4 k-mesh): from 12 s (bands at 92 k-points) to 27 s (bands at 320 k-points) on 16 vCPUs (AMD EPYC), summing to 1.7 min.", "BoltzTraP2, band interpolation and Boltzmann transport (14 atoms, 7 bands, 570 irreducible k-points): 15 s on 4 vCPUs (Intel Xeon).", "Together these used 29 vCPU-minutes."]}}